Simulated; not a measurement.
{"formula": "Ca3Zn3In8", "space_group": "Immm", "property": "electric field gradients and quadrupole couplings", "method": {"name": "r²SCAN", "program": "dft", "known_error": "In our tests on 74 crystals, 83 quadrupole couplings of various elements lay typically 10% from the measured ones, and within 25% four times in five, though small ones can be far off."}, "notes": ["The gradients are for atoms at rest. Vzz is the tensor's principal value of largest size. A coupling is the size of eQVzz/h, for the isotope's tabulated quadrupole moment Q (Stone, IAEA, INDC(NDS)-0833, 2021). A site's number counts its element's sites in the structure's order.", "Spin–orbit coupling is left out, which can move the gradients at and beside In. In our tests it moved some heavy elements' by next to nothing, and Bi's in Bi₂Se₃ by over half."], "caution": "Some of these results are doubtful; see the notes after them.", "structure": {"cell": {"a": 4.77, "b": 10.502, "c": 13.324}, "sites": [["Ca", "2a", 0, 0, 0], ["Ca", "4i", 0, 0, 0.2868], ["Zn", "2d", 0.5, 0, 0.5], ["Zn", "4h", 0, 0.1368, 0.5], ["In", "8l", 0, 0.298, 0.1393], ["In", "8l", 0, 0.3596, 0.3646]], "relaxed_in": "r²SCAN", "starting_structure": "a guess, made by putting other elements into a known structure and scaling its cell"}, "values": {"sites": {"Ca1": {"Vzz_1e21_V_per_m2": 0.79, "asymmetry": 0.13, "isotope": "43Ca", "quadrupole_coupling_size_MHz": 0.781, "highest_NQR_line_MHz": 0.167}, "Ca2": {"Vzz_1e21_V_per_m2": 0.35, "asymmetry": 0.5, "isotope": "43Ca", "quadrupole_coupling_size_MHz": 0.342, "highest_NQR_line_MHz": 0.071}, "Zn1": {"Vzz_1e21_V_per_m2": -1.21, "asymmetry": 0.88, "isotope": "67Zn", "quadrupole_coupling_size_MHz": 3.58, "highest_NQR_line_MHz": 0.964}, "Zn2": {"Vzz_1e21_V_per_m2": -0.32, "asymmetry": 0.37, "isotope": "67Zn", "quadrupole_coupling_size_MHz": 0.945, "highest_NQR_line_MHz": 0.276}, "In1": {"Vzz_1e21_V_per_m2": 6.74, "asymmetry": 0.9, "Vzz_axis": "at 39° to its shortest bond (to Zn)", "isotope": "115In", "quadrupole_coupling_size_MHz": 126, "highest_NQR_line_MHz": 19.5}, "In2": {"Vzz_1e21_V_per_m2": -6.13, "asymmetry": 0.43, "Vzz_axis": "along a", "isotope": "115In", "quadrupole_coupling_size_MHz": 114, "highest_NQR_line_MHz": 18.8}}}, "ground_state": {"method": "r²SCAN", "program": "dft", "energy_above_hull_meV_per_atom": 64, "magnetic_order": "none"}, "notes_on_the_results": {"notes": ["By Löwdin's projections, In1's p orbital along the axis of Vzz holds 0.74 electrons, and the two across it 0.82 each on average; In2's p orbital along the axis of Vzz holds 0.81 electrons, and the two across it 0.76 each on average. These counts move charge from anions to cations, so they compare only between sites with like neighbours, and to about 0.03 electron. In our tests an imbalance of under 0.2 electron followed the gradient poorly.", "At Ca1, Ca2, Zn1 and Zn2, a coarser mesh of k-points may change the gradient by up to a quarter, or by 0.04 × 10²¹ V/m² where it is small.", "Where the asymmetry is near 1, Vzz's sign and axis say little.", "The remaining notes are on the crystal's structure and ground state.", "The crystal's relaxation moved far from the starting structure."]}, "run_times": {"this_property": ["r²SCAN single point with electric field gradients, 2 runs (14 atoms): 13 s (288 k-points) and 21 s (640 k-points) on 16 vCPUs (AMD EPYC).", "r²SCAN single point (14 atoms, 288 k-points): 16 s on 16 vCPUs (AMD EPYC).", "Together these used 13 vCPU-minutes."]}}